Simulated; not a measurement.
{"material": "amorphous Si₇₂Ca₂₂P₆ oxide", "family": "silicate glasses and oxynitrides", "design": {"base": "Si", "second": "P", "second_percent": 6, "third": "Ca", "third_percent": 22, "fourth": null, "fourth_percent": 0, "nitrogen": 0}, "nominal_atomic_percent": {"Ca": 7.83, "O": 64.41, "P": 2.14, "Si": 25.62}, "method": "One cell of this glass, which learned potentials quenched from the melt and DFT then relaxed. One cell's values scatter about the glass's. Springs kept the hot anions from pairing. So fast a quench leaves more disorder than a real glass has, and the composition may really crystallise or unmix. VASP then calculated the cells in r²SCAN+rVV10 at one k-point, without spin. A cell counts as relaxed if no force is over 0.15 eV/Å. A learned potential proposes how the ions follow a strain or a field, and directions in which it slides are pinned. That can leave one cell's modulus a fifth too high. The moduli are Voigt's averages, an upper bound. Neighbours are counted within 1.32 times the cation's usual distance to its three nearest anions, and their means are over the cations. The mean bond length averages each kind of bond's median. The formation energy is from the elements' crystals and molecules, whose runs had their own cutoff and k-meshes, with no correction. The electrons' responses are plain r²SCAN's. The spectrum is of independent electrons on a finer mesh, with the empty bands raised by HSE06's shift. Tauc's line is fitted where α is 30,000 to 200,000 per cm, and no gap is given where it ends well below the cells' lowest transitions. The index is at 633 nm, from ε∞ in a finite field, with that spectrum's dispersion.", "check_against_measurements": {"summary": "Against measurements on dense films and bulk glasses of oxides and oxynitrides, this method's mean error, and its root-mean-square error in a change, were: density 1% low and 5% (45 cases); Young's modulus 18% low and 21% (29 cases); index 1% high and 3% (34 cases); dielectric constant κ 3% low and 37% (76 cases); Tauc gap 13% low and 23% (31 cases, and 1 with no value). Over amorphous materials of all sorts, they were 1% high and 2% for 50 bond lengths, and 1% high and 13% for 53 coordination numbers. No formation energy or thermal conductivity was compared.", "properties": {"density": {"bar": "met", "least_change_taken_as_resolved": "12%"}, "Young's modulus": {"bar": "missed, with an error in a change of 21% (23% among films), against a bar of 11% and 64% for predicting no change", "least_change_taken_as_resolved": "26%"}, "refractive index": {"bar": "missed, with an error in a change of 4.1% among films, against a bar of 3.5% and 19% for predicting no change", "least_change_taken_as_resolved": "7%"}, "dielectric constant κ": {"bar": "missed, with an error in a change of 37% (45% among films), against a bar of 15% and 90% for predicting no change", "least_change_taken_as_resolved": "57%"}, "Tauc gap": {"bar": "missed, with an error in a change of 23%, against a bar of 9% and 39% for predicting no change", "least_change_taken_as_resolved": "26%"}, "mean bond length": {"bar": "missed, with an error in a change of 2.7% among films, against a bar of 2% and 22% for predicting no change", "least_change_taken_as_resolved": "4%"}, "mean coordination number": {"bar": "missed, with an error in a change of 13% (15% among films), against a bar of 10% and 69% for predicting no change", "least_change_taken_as_resolved": "17%"}}}, "atoms_in_the_cell": {"Ca": 8, "O": 65, "P": 2, "Si": 26}, "density_g_per_cm3": 2.512, "youngs_modulus_gpa": 56.692, "mean_coordination": 4.361, "mean_bond_length_angstrom": 1.841, "formation_energy_ev_per_atom": -3.032, "bulk_modulus_gpa": 31.711, "shear_modulus_gpa": 23.582, "failures": [], "structure_from_the_learned_potential": {"cubic_cell_side_angstrom": 11.292, "positions_angstrom": {"Ca": [[11.147, 6.798, 4.421], [10.776, 2.567, 2.191], [1.914, 4.313, 6.447], [9.672, 4.791, 8.093], [10.379, 0.064, 11.209], [0.384, 0.777, 8.019], [10.331, 11.19, 4.128], [6.812, 10.444, 5.742]], "O": [[2.66, 0.756, 0.811], [3.809, 7.676, 6.745], [0.314, 7.162, 2.397], [1.133, 8.123, 6.746], [2.144, 2.062, 7.254], [0.525, 0.517, 2.399], [6.741, 3.487, 7.641], [1.076, 6.591, 11.202], [1.681, 8.455, 9.297], [8.273, 10.117, 7.77], [9.692, 0.725, 9.025], [2.926, 11.24, 3.385], [2.816, 7.421, 1.597], [11.055, 4.653, 5.871], [11.13, 2.309, 11.192], [2.036, 6.316, 5.241], [4.982, 7.086, 4.532], [0.395, 6.305, 8.627], [4.905, 0.805, 10.733], [1.042, 9.086, 0.54], [10.491, 8.727, 8.356], [4.723, 10.499, 5.271], [4.722, 7.62, 9.632], [1.123, 4.233, 10.302], [6.542, 7.933, 6.431], [3.278, 4.936, 2.384], [4.654, 1.174, 8.083], [4.151, 5.658, 0.077], [4.662, 3.05, 3.493], [6.934, 1.989, 2.651], [2.555, 8.98, 4.754], [2.224, 2.477, 2.704], [5.42, 5.549, 6.56], [8.839, 3.425, 6.172], [6.868, 4.48, 3.532], [8.42, 6.475, 2.62], [1.058, 10.92, 9.917], [5.995, 9.169, 0.018], [8.263, 6.373, 7.801], [3.395, 9.616, 10.769], [10.694, 2.238, 4.543], [5.432, 5.164, 9.183], [9.49, 8.633, 3.469], [9.272, 0.943, 1.972], [5.247, 10.104, 8.981], [7.02, 10.831, 1.69], [6.986, 8.35, 3.458], [6.994, 0.757, 9.291], [9.901, 4.36, 10.31], [11.131, 2.976, 8.652], [4.091, 2.893, 0.883], [8.171, 8.474, 1.267], [7.867, 1.125, 6.989], [5.281, 6.811, 2.047], [3.037, 2.276, 9.79], [6.506, 2.492, 5.224], [8.045, 0.036, 4.105], [10.552, 10.602, 6.402], [9.517, 4.424, 3.768], [8.152, 6.183, 5.163], [9.12, 8.337, 6.154], [2.833, 5.814, 9.177], [8.477, 10.286, 10.763], [4.041, 3.651, 7.6], [4.521, 9.208, 2.999]], "P": [[11.053, 3.397, 10.129], [8.352, 8.05, 2.716]], "Si": [[2.074, 0.828, 2.338], [4.299, 6.098, 9.846], [7.476, 2.598, 6.498], [8.021, 7.163, 6.487], [8.296, 0.339, 8.446], [2.448, 7.753, 5.817], [3.853, 6.209, 1.551], [7.419, 9.795, 0.503], [5.454, 4.456, 7.749], [3.563, 3.348, 2.346], [5.442, 0.394, 9.266], [3.701, 10.04, 4.167], [10.111, 3.585, 5.123], [5.409, 7.907, 3.212], [1.362, 5.773, 9.886], [7.832, 0.606, 2.608], [1.795, 9.626, 10.46], [5.179, 7.087, 6.124], [0.591, 7.932, 8.257], [4.825, 9.12, 10.209], [3.632, 1.681, 11.192], [8.172, 5.36, 3.788], [3.412, 2.22, 8.188], [6.25, 2.972, 3.698], [9.685, 9.507, 7.167], [1.23, 7.581, 1.202]]}}, "structure_relaxed_by_dft": {"cubic_cell_side_angstrom": 11.249, "positions_angstrom": {"Ca": [[11.091, 6.88, 4.502], [10.699, 2.54, 2.157], [1.988, 4.166, 6.11], [9.674, 4.738, 8.079], [10.38, 0.013, 11.152], [0.412, 0.754, 7.938], [10.276, 11.117, 4.074], [6.78, 10.414, 5.712]], "O": [[2.639, 0.765, 0.803], [3.787, 7.664, 6.766], [0.285, 7.239, 2.456], [1.092, 8.005, 6.727], [2.155, 2.002, 7.112], [0.504, 0.494, 2.369], [6.704, 3.454, 7.611], [1.061, 6.559, 11.236], [1.702, 8.403, 9.268], [8.243, 10.05, 7.717], [9.685, 0.701, 8.957], [2.903, 11.242, 3.405], [2.792, 7.445, 1.644], [11.035, 4.646, 5.829], [11.116, 2.227, 11.155], [2.075, 6.286, 5.18], [4.969, 7.117, 4.556], [0.337, 6.279, 8.681], [4.867, 0.831, 10.668], [1.03, 9.084, 0.527], [10.471, 8.727, 8.369], [4.688, 10.48, 5.307], [4.727, 7.569, 9.543], [1.096, 4.199, 10.348], [6.543, 7.92, 6.454], [3.249, 4.949, 2.394], [4.653, 1.18, 8.019], [4.142, 5.691, 0.112], [4.62, 3.036, 3.45], [6.897, 2.0, 2.602], [2.524, 8.974, 4.78], [2.18, 2.492, 2.691], [5.409, 5.546, 6.554], [8.826, 3.386, 6.157], [6.816, 4.495, 3.463], [8.428, 6.508, 2.653], [1.12, 10.893, 9.837], [6.004, 9.086, 11.242], [8.206, 6.27, 7.807], [3.416, 9.554, 10.743], [10.682, 2.227, 4.515], [5.377, 5.08, 9.177], [9.451, 8.686, 3.508], [9.228, 0.905, 1.938], [5.23, 10.07, 8.93], [6.963, 10.799, 1.637], [6.969, 8.368, 3.468], [6.982, 0.752, 9.262], [9.839, 4.238, 10.277], [11.156, 2.932, 8.632], [4.008, 2.932, 0.824], [8.186, 8.489, 1.293], [7.821, 1.097, 6.952], [5.266, 6.823, 2.076], [2.977, 2.253, 9.687], [6.486, 2.509, 5.176], [7.981, 0.046, 4.068], [10.521, 10.526, 6.341], [9.452, 4.384, 3.749], [8.082, 6.134, 5.166], [9.158, 8.207, 6.175], [2.795, 5.783, 9.19], [8.459, 10.232, 10.673], [4.004, 3.638, 7.509], [4.498, 9.227, 3.016]], "P": [[11.03, 3.324, 10.108], [8.337, 8.076, 2.743]], "Si": [[2.048, 0.834, 2.33], [4.272, 6.062, 9.82], [7.444, 2.578, 6.463], [7.993, 7.093, 6.508], [8.274, 0.314, 8.408], [2.446, 7.711, 5.81], [3.833, 6.235, 1.58], [7.407, 9.753, 0.473], [5.423, 4.429, 7.718], [3.519, 3.36, 2.307], [5.427, 0.404, 9.215], [3.667, 10.039, 4.192], [10.081, 3.572, 5.095], [5.389, 7.928, 3.231], [1.333, 5.736, 9.912], [7.777, 0.607, 2.567], [1.822, 9.59, 10.41], [5.166, 7.092, 6.148], [0.583, 7.876, 8.261], [4.833, 9.06, 10.143], [3.574, 1.692, 11.106], [8.13, 5.351, 3.77], [3.386, 2.201, 8.09], [6.215, 2.984, 3.65], [9.666, 9.445, 7.141], [1.207, 7.598, 1.243]]}}, "run_times": ["melt and quench on the learned potential PET-MAD-S 1.6 (with VASP's single points, to correct its pressure), 6 runs (101 atoms): 6,696 to 8,250 s each on 4 vCPUs (AMD EPYC).", "r²SCAN+rVV10 relaxation in VASP, 6 runs (101 atoms): 249 to 1,569 s each on 16 vCPUs (AMD EPYC, Intel Xeon).", "r²SCAN response to a field in VASP, 4 runs (101 atoms): 1,178 to 2,177 s each on 16 vCPUs (AMD EPYC, Intel Xeon).", "r²SCAN+rVV10 force constants in VASP, 4 runs (101 atoms): 487 to 1,097 s each on 16 vCPUs (AMD EPYC, Intel Xeon).", "r²SCAN+rVV10 elastic constants in VASP, 6 runs (101 atoms): 759 to 1,266 s each on 16 vCPUs (AMD EPYC, Intel Xeon).", "HSE06 levels in VASP, 4 runs (101 atoms): 173 to 324 s each on 16 vCPUs (AMD EPYC, Intel Xeon).", "r²SCAN optical spectrum in VASP, 4 runs (101 atoms): 641 to 864 s each on 16 vCPUs (AMD EPYC, Intel Xeon).", "r²SCAN response to a field in VASP (again, by damped steps, as the Born charges had missed their sum rule) (101 atoms): 3,232 s on 16 vCPUs (AMD EPYC)."]}